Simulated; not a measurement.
{"formula": "La2Ni3AlSn4", "space_group": "P-4m2", "property": "optical response and colour of a metal", "method": {"name": "r²SCAN", "program": "dft", "known_error": "In our tests on 21 metals, its reflectance near 633 nm missed the measured one by 4 percentage points in the median, but by 19 to 28 in copper, TiN and AuAl₂, and in an earlier test by 38 in VN."}, "notes": ["The spectrum is that of independent particles, without local fields or spin–orbit coupling. The free electrons' damping isn't calculated, but taken as 0.1 eV. The transitions between bands are smeared by 0.1 eV, and their lifetimes, which would smooth peaks and dips, are left out.", "A reflectance is a flat surface's at normal incidence, and the colour is that of its mirror reflection in daylight. They and ε are means over polarisations. The film is free-standing and has that mean ε, and the sunlight is AM1.5G. The sphere is far smaller than the wavelength, and a value for a range is a mean over photon energy.", "r²SCAN misplaces the f levels of La, so the transitions from or to them are unreliable.", "The lowest plasmon is taken as the first energy at which ε₁ rises through zero with an ε₂ under 2, or under 5 if that zero is sharp. The strongest peak of energy loss can lie far higher. Over 8 eV ε₁ often grazes zero, so the plasmon can be many eV wide, and another zero could have counted. Its energy hasn't been tested against measurement."], "values": {"unscreened_plasma_energy_of_free_electrons_eV": 3.99, "least_unscreened_plasma_energy_over_polarisations_eV": 2.5, "polarisation_of_plasmon_and_onset": "across c", "lowest_plasmon_eV": 13.81, "interband_onset_eV": null, "reflectance_percent": {"450 nm": 46, "550 nm": 46, "633 nm": 48, "650 nm": 49}, "permittivity_at_633_nm": {"ε1": 2.4, "ε2": 16}, "interband_ε2": {"0.5 eV": 41, "0.75 eV": 25, "1 eV": 19, "1.25 eV": 18, "1.5 eV": 18, "2 eV": 16, "3 eV": 14, "5 eV": 9.4}, "colour_CIELAB": {"L*": 74, "a*": 1, "b*": 1, "C*": 1}, "sunlight_absorbed_by_an_opaque_piece_percent": 47, "daylight_through_a_10_nm_film_percent": 28, "width_of_hyperbolic_range_eV": 0.0, "absorption_of_a_small_sphere_in_water_um2_per_um3": {"400 to 700 nm": 15, "700 to 1350 nm": 6.8}, "mean_interband_ε2_from_800_to_2500_nm": 22}, "structure": {"cell": {"a": 4.418, "c": 10.777}, "sites": [["La", "2g", 0, 0.5, 0.2554], ["Ni", "1a", 0, 0, 0], ["Ni", "2g", 0, 0.5, 0.6227], ["Al", "1b", 0.5, 0.5, 0], ["Sn", "1c", 0.5, 0.5, 0.5], ["Sn", "1d", 0, 0, 0.5], ["Sn", "2g", 0, 0.5, 0.8569]], "relaxed_in": "r²SCAN", "starting_structure": "a guess, made by putting other elements into a known structure and scaling its cell"}, "ground_state": {"method": "r²SCAN", "program": "dft", "energy_above_hull_meV_per_atom": 126, "magnetic_order": "none"}, "notes_on_the_results": {"notes": ["The free electrons' plasma energy is 3.99 eV (4.6 across c and 2.5 along c). The plasmon is given for light polarised across c, where the crystal conducts best. That polarisation's ε₁ first rises through zero at 1.23 eV, but with an ε₂ of 19 that is too damped to count as a plasmon. The lowest zero that is sharp, or has little loss, is the plasmon at 13.81 eV.", "For light polarised across c, the ε₂ of the transitions between bands is already over 1 at 0.3 eV, the lowest energy that is looked at, so no onset is given. A clear window, in which it stays under 1 just above the plasmon, is looked for only where the plasmon lies under 5 eV.", "At 633 nm, depending on the polarisation, it reflects 49% across c and 46% along c, a contrast of 2 points by the unrounded values.", "The absorption of a small sphere of it in water has no strong, clear peak between 0.5 and 5 eV, but rises to 57 μm² per μm³ by 5 eV. The sphere's plasmon needs ε₁ near −3.5 and a small ε₂.", "From 4.05 eV to 4.41 eV, ε₁ is negative for one polarisation and positive for another, and that is the widest of several such stretches. But to count as hyperbolic it has to be larger in size than ε₂ in both, and no such range is 0.05 eV wide. Within that stretch it comes nearest at 4.19 eV, where ε is −2.6 + 15i across c and 2.0 + 13i along c."]}, "run_times": {"this_property": ["r²SCAN single point with independent-particle optics (10 atoms, 294 k-points, 147-point k-mesh for the optics, 169 bands, k·p interpolation between the k-points): 2.0 min on 4 vCPUs (AMD EPYC)."]}}